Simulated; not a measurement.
{"formula": "CuInS2", "space_group": "I-42d", "property": "the band gap in LAK, TASK, mTASK or HLE17, semilocal stand-ins for a hybrid", "method": {"name": "a meta-GGA made for gaps, starting from the crystal as relaxed in r²SCAN", "program": "VASP 6.6.1", "settings": {"functional": "HLE17"}, "run_in": "HLE17", "in_general": "Each meta-GGA is self-consistent on the ground state's structure and magnetic order, without spin–orbit coupling. In our tests against measured gaps, mean errors for s–p semiconductors and wide-gap insulators were: TASK +0.1 and −0.5 eV, mTASK +0.4 and +0.5, LAK −0.2 and −2.4, HLE17 −0.3 and −1.7, and r²SCAN −0.6 and −2.5. All were low for oxides with empty d shells, and TASK averaged −0.7 in oxides and fluorides. VASP gives the levels, and our own scripts find the band edges. Any check in GPAW calls Libxc through a wrapper of our own for LAK and HLE17, and makes some of its PAW files afresh.", "caveats": ["HLE17's authors scaled its exchange and correlation empirically, partly to match semiconductors' measured band gaps, and this crystal may have been among those used."]}, "structure": {"cell": {"a": 5.521, "c": 11.132}, "sites": [["Cu", "4a", 0, 0, 0], ["In", "4b", 0, 0, 0.5], ["S", "8d", 0.2217, 0.25, 0.125]], "relaxed_in": "r²SCAN", "starting_structure": "a measured one from the Crystallography Open Database"}, "values": {"band_gap_in_HLE17_in_eV": 0.68, "excess_of_the_least_direct_gap_over_the_band_gap_in_HLE17_in_eV": 0}, "notes_on_the_results": {"notes": ["Band gap in HLE17, by VASP, on the structure that r²SCAN gave: 0.68 eV, direct, at Γ.", "Band gap in r²SCAN itself, by our DFT code in the ground state: 0.36 eV, direct, at Γ."]}, "run_times": {"this_calculation": ["VASP, HLE17 ground state and band-edge search (8 atoms, 147 k-points): 4.7 min on 16 vCPUs (AMD EPYC)."]}}